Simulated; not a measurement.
{"formula": "NiCrTe3", "space_group": "R-3", "property": "magnetocrystalline anisotropy and orbital moments", "method": {"name": "r²SCAN with spin–orbit coupling, in the projected form, by second variation, summed by tetrahedra", "program": "dft", "known_error": "On 20 ferromagnetic metals in our tests, given their measured structures and orders, it had the measured easy direction for 16 and the anisotropy constant within a factor of two for 10, but another order can reverse its sign. r²SCAN has no unique form for spins that can tilt. On 60 random magnets with small cells, in the DFT code but with smearing, older PAW data and coarser k-meshes, the spin–orbit part in its multicollinear form, which we trust less, differed from the projected form's by a median of 21%, and had the other sign for 6. In the projected form, second variation came within 10% of self-consistent runs for 56 of the 58 of those that had both."}, "notes": ["The anisotropy field is 2K/M, the magnetic hardness is √(K/μ₀M²), and the bound on the energy product is for a coercivity as large as that field.", "The anisotropy is for 0 K, and includes the dipolar energy. We haven't tested the orbital moments against measurements.", "The remaining notes are on the crystal's structure and ground state.", "r²SCAN can give a metal moments that are too large, or that the real one lacks, and can choose the wrong order."], "values": {"anisotropy_constant_MJ_per_m3": 1.99, "anisotropy_energy_meV_per_magnetic_atom": 0.74, "easy_axis": "c", "direction_is_clear_of_the_k_point_error": true, "anisotropy_field_T": 12, "magnetic_hardness_parameter": 3.95, "bound_on_the_energy_product_kJ_per_m3": 32, "spin_magnetisation_T": 0.4, "orbital_moments_μB": {"spins along c": {"Ni": 0.043, "Cr": 0.016, "Te": 0.022}, "spins along a": {"Ni": 0.043, "Cr": 0.016, "Te": 0.017}}}, "structure": {"cell": {"a": 6.875, "c": 17.444}, "sites": [["Ni", "6c", 0, 0, 0.1585], ["Cr", "6c", 0, 0, 0.3434], ["Te", "18f", 0.0114, 0.3535, 0.4188]], "relaxed_in": "r²SCAN", "starting_structure": "a calculated one from the Alexandria database"}, "ground_state": {"method": "r²SCAN", "program": "dft", "energy_above_hull_meV_per_atom": 92, "magnetic_order": "ferromagnetic"}, "notes_on_the_results": {"notes": ["Spin–orbit coupling is added to the collinear state by second variation. In r²SCAN the spin moments within atomic spheres are Ni 0.88, Cr 3.27, Te −0.07 μB. The magnetic atoms are taken to be those of Ni and Cr.", "The easy axis is c. Spins at right angles to it, along a, cost 0.74 meV per magnetic atom more, so K = 1.99 MJ/m³, to within about 0.07 from the k-points and how they are summed.", "In meV per magnetic atom, the energy along a less that along c is made of +0.70 from spin–orbit coupling in second variation with smearing, +0.04 from removing the smearing and +0.00 from the dipolar fields between the atoms (without a sample's shape). Half the change in each element's spin–orbit energy is Ni −0.05, Cr +0.02, Te +0.60. That splits what two elements cause together equally between them, and would add up to the first part if second order were exact.", "Orbital moments are means over a site's atoms, projected on orthogonalised (Löwdin) atomic orbitals, in second variation, and positive where parallel to the atom's spin.", "The dipolar part is summed over the spin density of the run without spin–orbit coupling. It leaves out each atom's field on itself, taking an atom to be all the points that lie nearest to it.", "In its projected form, r²SCAN sees the spin density only along the direction that is being tested, so a tilt of the spins away from that direction has no exchange field.", "The finest k-mesh has 1,568 points. The directions' energies are summed on it by tetrahedra, which have no smearing but converge more slowly with the k-mesh. The density, the spin and orbital moments and the elements' shares have a Gaussian smearing of 0.1 eV. The PAW data and the cutoff, of 528 eV, are the defaults of the DFT code."]}, "run_times": {"this_property": ["r²SCAN single point (10 atoms, 196 k-points, spin-polarised): 15 s on 8 vCPUs (Intel Xeon).", "NumPy and SciPy, dipolar sum over the spin density: 4 s on 8 vCPUs (Intel Xeon).", "r²SCAN single point with force-theorem magnetic anisotropy, continued from the converged state (10 atoms, 196 k-points, 1,568-point k-mesh for the non-self-consistent bands, spin-polarised): 2.0 min on 8 vCPUs (Intel Xeon).", "Together these used 19 vCPU-minutes."]}}